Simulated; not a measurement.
{"defect": "a dangling bond on Si, backed by three N", "passivant": "NH₂", "place": "5.1 Å into the amorphous Si₃N₄ from interface 2, the N face, (000-1), of Al₀.₂₅Ga₀.₇₅N under Si₃N₄", "stack": "Si₃N₄ on the polar faces of Al₀.₂₅Ga₀.₇₅N", "series": ["one dangling bond's passivants (at H166, a dangling bond on Si, backed by three N) in a stack of Si₃N₄ on the polar faces of Al₀.₂₅Ga₀.₇₅N, by the passivant", "NH₂ on the dangling bonds in a stack of Si₃N₄ on the polar faces of Al₀.₂₅Ga₀.₇₅N", "NH₂, at the dangling bond that H166 leaves in a stack of Si₃N₄ on the polar faces of Al₀.₂₅Ga₀.₇₅N, and in stacks of the same bonding, by the channel's share of Al"], "model": "The clean cell has 292 atoms and is 11.5 × 11.5 Å in the plane. It repeats 12 Å of Al₀.₂₅Ga₀.₇₅N and 11 Å of amorphous Si₃N₄, with no vacuum. In the plane the Al₀.₂₅Ga₀.₇₅N has r²SCAN's lattice constant of GaN (a = 3.184 Å). About a quarter of each plane's cations are Al, at random, but its band edges are an ordered alloy's. The film is one small network of about 3.0 g/cm³, which stands in for the glass. 10% of its atoms are H, which its band edges and permittivity leave out. Interface 1 has ten Ga–N and three Al–N bonds to the film. Interface 2 has seven N–Si bonds to the film, with three threefold N atoms left unbonded to it. Both faces' bonding was chosen by counting electrons, to fill every bond and to offset the crystal's polarisation. In r²SCAN the highest filled level, which lies mostly on N in the film, is 0.5 eV over the channel's valence edge. The cell has one twofold N atom, five fourfold N atoms and one fivefold Si atom. The cell has the bonds of a model of Si₃N₄ on the polar faces of GaN. That is one of 48 networks that were annealed by switching bonds under a model of springs, with 21 H atoms on chosen sorts of site. The learned potential PET-MAD relaxed the lowest, and r²SCAN chose among eight for a low energy, a clean gap, a small field in the channel and a usual density. The cell was aged until 47 anneals and pushes with PET-MAD proposed nothing that r²SCAN put 0.01 eV lower. r²SCAN then relaxed its atoms and its period. A real interface has many local structures, and this is only one.", "method": "Plane-wave PAW DFT in our DFT code, with waves that fade out about a cutoff of 510 eV and end at 561, the one k-point (¼, ¼, ¼) and 0.01 eV of Gaussian smearing. The meta-GGA r²SCAN and the screened hybrid HSE06 each relaxed all the atoms, at a fixed lattice. The learned potential PET-MAD, which knows no charge, relaxed 12 starts of the bare defect and 60 with the passivant, and proposed their forms. Rough neutral single points, and then the relaxed states' orbitals, suggested which charges could be stable with the Fermi level between about 0.5 and 5.2 eV on HSE06's scale below. No charge past ±4 was tried, nor past ±2 in a cell that differs from the clean one only by an O atom or an added H. r²SCAN relaxed the likeliest forms, and any that were built by rule, with the charge +1, 0 or −1 when bare and 0 with the passivant. In each charge that the passivated one held, it also relaxed any new form among the lowest two that another learned potential found from those forms and 32 or more distortions. For the passivated defect that search had two rounds, whose starts and forms are counted together, repeats included. The second had more and other distortions, and handed up to twice as many forms to r²SCAN. HSE06 relaxed the lowest of them, and further starts. Each charge's lowest state was then solved again with a free spin and a search for lower electronic states. A charge counts only if it stays at the defect, and its periodic images are removed by this study's own solution of Komsa and Pasquarello's model for layered dielectrics. The single points are only of the charges that HSE06 holds. So small a cell can't show a shallow level. A layer's band edges are calculated apart, in the same functional on a k-mesh, and lined up by the potential at its inner atoms. They are the bulk material's, and lack a thin layer's confinement, though a monolayer's are those of the lone sheet. A crystal's have r²SCAN's shift from spin–orbit coupling, which nothing else has, and a glass's lie in the tails of its bands. No energy has vibrations or temperature.", "known_errors": "Against 10 measured activation energies of H₂'s reaction with dangling bonds and of the H's loss, with zero-point terms, HSE06 was 0.35 eV off on average (16% of their size). That missed our marks, but beat predicting no change between like cases. The others' mean misses were: HISS 0.36 eV (17%), r²SCAN 0.39 eV (18%). At the Si and Ge of a channel, its barriers counted from H₂ in the gas were on average 0.33 eV too low (21%), and its energies to free an H atom 0.48 eV too high (18%). Some of the measured barriers count from H₂ dissolved in the oxide, which could move that first error by 0.1 eV (6%) either way. Those are all in Si, SiGe, SiC or SiO₂, and no other material's, passivant's or step's energy was checked. r²SCAN's anharmonic X–H stretches were on average 2.6% from 12 measured ones, some of them on free surfaces. That failed our check, as it did no better between like cases than predicting no change. Against 10 measured levels of dangling bonds at Si and SiC under SiO₂, HSE06 was 0.58 eV off on average (28% of the gap). That failed our check, as it did no better between like cases than predicting no change. On Si its +1/0 levels were on average 0.31 eV too low (28%), and its 0/−1 levels 0.13 eV too high (12%). On SiC those of a C adatom over a second-layer C, which may not be the measured centre, were 2.01 eV too high (62%). On the hollow site, which was tried afterwards, its +1/0 level was 0.43 eV too low (13%), and its 0/−1 level 0.92 eV too high (28%). Against 46 measured levels of main-group defects in bulk crystals, placed in the middle of such stacks' channels, HSE06 gave a value for 43, and was 0.13 eV off on average (7% of the gap). That missed our marks, but beat predicting no change between like cases. Against 24 measured levels of transition metals placed likewise, HSE06 was 0.18 eV off on average (13% of the gap). That passed our check. Against 9 measured levels in insulators, which are less surely assigned, HSE06 gave a value for 7, and was 0.54 eV off on average (8% of the insulator's calculated gap), mostly too low. That missed our marks, but beat predicting no change between like cases. Against 36 measured valence offsets at insulators, HSE06 was 0.73 eV off on average (36% of their size), mostly too low. That missed our marks, but beat predicting no change between like cases. HSE06's isotropic hyperfine couplings were a median of 22% from 9 measured ones. That missed our marks, but beat predicting no change between like cases. This stack's HSE06 barrier for holes from Al₀.₂₅Ga₀.₇₅N into amorphous Si₃N₄, at its (0001) face, is 0.83 eV (19% of the latter layer's calculated gap) under one laboratory's measurement. This stack's HSE06 barrier for electrons from Al₀.₂₅Ga₀.₇₅N into amorphous Si₃N₄, at its (0001) face, is 0.70 eV (94%) over one laboratory's measurement. At the nitride's K centre (a dangling bond on Si with three N behind it), HSE06 had the neutral's spin on that Si, as measured, at 6 of 6 sites, and the measured negative U at 2 of 6 sites (with no value at 1). The mean of its two levels was 1.22 eV too low (27% of the gap). This is no independent check. A 4×4 k-mesh moved r²SCAN's formation energies of seven defects by up to 0.03 eV (about 1%) in a stack on Si that is 12 Å wide, and a Si vacancy's by 0.18 eV (about 5%) in one of 11 Å. The search for forms had one round unless the method says two, and it can miss a lower one, above all in a glass. After one round, a harder search put some charge over 0.1 eV lower in r²SCAN in 18 of 70 random defects, by 0.55 eV on average (19% of those formation energies) and up to 1.3. After two, a third round did so in 8 of 50 others, by 0.47 eV on average (23% of those formation energies) and up to 1.0. A state with fewer than two unpaired electrons had our DFT code's light search for lower electronic states, and its standard one lowered none of 180 such states. In 139 defects, VASP's r²SCAN levels on the same structures differed by 0.02 eV on average (0.8% of the first layer's HSE06 gap). In 73 cases drawn at random, a wider search from another seed found a passivated form over 0.1 eV lower in r²SCAN for 21, by up to 3.44 eV (74% of its binding energy). In 69 cases, VASP's r²SCAN binding energy on the same structures differed by 0.03 eV on average (0.5%).", "notes": ["The stack was built round an H atom at this site, so a larger passivant may have less room than one that was there as the insulator grew.", "In each charge the search preferred forms in which the passivant stays as a cap on that atom. One with other bonds can be lower.", "In HSE06 the valence band of amorphous Si₃N₄ reaches into the gap of Al₀.₂₅Ga₀.₇₅N, to 0.69 eV, so a level or a Fermi level under that lies in that band.", "Bare: A level within about 1 eV of an edge of amorphous Si₃N₄ may be that of a carrier which the glass traps by itself, beside the defect.", "With the passivant: No other charge was run, as no form had an orbital at the defect that could take one in that range. This cell can't show a shallow level."], "conventions": "Edges, levels and orbitals count from each functional's own valence edge of Al₀.₂₅Ga₀.₇₅N, where that layer comes nearest to the bare defect. A built-in field makes that edge vary with depth, which moves any energy that changes the charge. A binding energy is what it takes to remove the passivant, and a reaction energy is negative where passivation gives energy off. An energy at an edge or at mid-gap has the Fermi level there in Al₀.₂₅Ga₀.₇₅N, and each defect in its lowest held charge. Atoms keep their numbers in the clean stack, added ones follow those, and z runs across the layers. Each near atom is at its periodic image nearest the defect, so a bond may cross the cell's edge. An IAO charge is an atom's charge in our DFT code's intrinsic atomic orbitals.", "band_edges_eV": {"HSE06": {"Al₀.₂₅Ga₀.₇₅N": {"valence": 0.0, "conduction": 3.72}, "amorphous Si₃N₄": {"valence": 0.69, "conduction": 5.14}}, "HISS": {"Al₀.₂₅Ga₀.₇₅N": {"valence": 0.0, "conduction": 4.6}, "amorphous Si₃N₄": {"valence": 0.63, "conduction": 5.91}}, "TASK": {"Al₀.₂₅Ga₀.₇₅N": {"valence": 0.0, "conduction": 3.68}, "amorphous Si₃N₄": {"valence": 0.79, "conduction": 5.3}}, "r²SCAN": {"Al₀.₂₅Ga₀.₇₅N": {"valence": 0.0, "conduction": 2.9}, "amorphous Si₃N₄": {"valence": 0.75, "conduction": 4.31}}, "G₀W₀ from HSE06, in the bulk crystal, on HSE06's scale, with no like correction to the defect's levels": {"known_error": "G₀W₀'s edges aren't shown to be better than the hybrids'. It has no vertex terms or vibrations, its gap of Si is 1.41 eV, or 26% over the 1.12 measured at room temperature, and a start from r²SCAN made seven crystals' gaps 6 to 15% narrower.", "Al₀.₂₅Ga₀.₇₅N": {"valence": -0.83, "conduction": 3.66}}}, "binding_energy_eV": {"against a free NH₂ radical": {"with both in charge 0": {"HSE06": 4.2, "HISS": 4.39, "r²SCAN": 4.25}, "at the valence edge": {"HSE06": 2.35, "HISS": 2.18, "r²SCAN": 3.03}, "at mid-gap": {"HSE06": 4.2, "HISS": 4.39, "r²SCAN": 4.25}, "at the conduction edge": {"HSE06": 3.65, "HISS": 3.55, "r²SCAN": 4.0}}}, "reaction_energy_at_mid-gap_eV": {"exchanging atoms with N₂ molecules and H₂ molecules": {"HSE06": -2.72, "HISS": -3.04, "r²SCAN": -2.76}, "from NH₃, giving off 1/2 H₂": {"HSE06": -1.6, "HISS": -1.81, "r²SCAN": -1.77}}, "effect on the gap of Al₀.₂₅Ga₀.₇₅N": {"bare, it has a deep level in the gap; with the passivant, it is neutral across the gap": ["HSE06", "HISS", "r²SCAN"]}, "lowest_held_charges_as_the_Fermi_level_rises_through_that_gap": {"bare": {"HSE06": ["+1", "0", "−1"], "HISS": ["+1", "0", "−1"], "TASK": ["+1", "0", "−1"], "r²SCAN": ["+1", "0", "−1"]}, "passivated": {"HSE06": ["0"], "HISS": ["0"], "r²SCAN": ["0"]}}, "charge_transition_levels_eV": {"bare": {"+1/0": {"HSE06": 1.84, "HISS": 2.2, "TASK": 1.45, "r²SCAN": 1.22}, "0/−1": {"HSE06": 3.17, "HISS": 3.76, "TASK": 3.02, "r²SCAN": 2.65}}, "passivated": "No deep level was found."}, "agreement_of_the_functionals": {"spread_of_the_binding_energy_at_mid-gap": "0.19 eV, or 5% of HSE06's binding energy", "all_give_the_reaction_with_the_elements_one_sign": true, "all_give_one_effect_on_the_gap": true}, "bare_at_mid-gap_in_HSE06": [{"charge": "0", "net_spin_moment_mu_B": 1, "atoms": [{"atom": "Si165", "bonds_angstrom": {"N287": 1.697, "N257": 1.716, "N252": 1.753}, "bond_angles_degrees": [98.0, 104.1, 116.1], "iao_charge": 1.09, "iao_charge_in_the_clean_stack": 1.24}], "largest_move_of_a_host_atom_angstrom": {"within 5 Å": 0.03, "beyond": 0.01}, "hirshfeld_spins": {"Si165": 0.57}, "hyperfine_couplings_MHz": [{"atom": "Si165", "isotope": "Si-29", "isotropic": -834.8, "principal_values": [-960.0, -772.9, -771.6]}, {"atom": "N252", "isotope": "N-14", "isotropic": 27.4, "principal_values": [23.9, 24.1, 34.4]}, {"atom": "N287", "isotope": "N-14", "isotropic": 18.1, "principal_values": [15.3, 15.7, 23.3]}, {"atom": "N257", "isotope": "N-14", "isotropic": 12.1, "principal_values": [8.6, 8.9, 18.7]}], "localised_orbitals": [{"eV": 1.22, "spin": "up", "filling": 1.0, "share_on_the_near_atoms": 0.83, "largest_shares": {"Si165": 0.46, "N257": 0.09, "N252": 0.08}}, {"eV": 3.98, "spin": "down", "filling": 0.0, "share_on_the_near_atoms": 0.84, "largest_shares": {"Si165": 0.48}}], "included_correction_for_periodic_images_eV": 0.0}], "passivated_in_HSE06": [{"charge": "0", "net_spin_moment_mu_B": 0, "atoms": [{"atom": "N293", "bonds_angstrom": {"H294": 1.002, "H295": 1.004, "Si165": 1.67}, "bond_angles_degrees": [109.3, 114.1, 125.8], "iao_charge": -0.93}, {"atom": "H294", "bonds_angstrom": {"N293": 1.002}, "iao_charge": 0.3}, {"atom": "H295", "bonds_angstrom": {"N293": 1.004}, "iao_charge": 0.32}, {"atom": "Si165", "bonds_angstrom": {"N293": 1.67, "N287": 1.68, "N257": 1.704, "N252": 1.739}, "bond_angles_degrees": [101.2, 104.7, 108.3, 112.1, 113.8, 116.5], "iao_charge": 1.48, "iao_charge_in_the_clean_stack": 1.24}], "new_bonds_angstrom": {"Si165–N293": 1.67, "N293–H294": 1.0, "N293–H295": 1.0}, "largest_move_of_a_host_atom_angstrom": {"within 5 Å": 0.15, "beyond": 0.05}, "included_correction_for_periodic_images_eV": 0.0, "near_atoms_angstrom": {"N293": [-0.16, 0.14, -0.07], "H294": [-0.85, -0.56, 0.14], "H295": [-0.1, 0.25, -1.07], "Si165": [1.12, 0.17, 1.0], "N257": [1.55, -1.36, 1.6], "N287": [2.55, 0.64, 0.25], "H170": [2.14, -0.69, -1.49], "N252": [0.64, 1.08, 2.4], "N273": [-1.46, -0.88, 2.31], "Si212": [-0.37, 2.32, 1.81], "N284": [-1.22, 1.9, -1.99], "N236": [-2.24, -0.94, -1.78], "N247": [0.21, 3.02, 0.27], "N239": [-2.93, 0.93, 0.23], "Si189": [0.25, -1.75, 2.62], "Si202": [0.14, 2.83, -1.43], "N262": [1.55, 2.05, -1.99], "Si227": [-2.61, 0.5, 1.95], "Si191": [-2.4, -2.44, -0.89], "Si234": [-3.51, -0.38, -0.67], "N177": [-1.22, -3.4, -0.14], "N283": [-3.42, -1.77, 0.33], "Si233": [3.72, 0.74, 1.53]}}], "hydrogen's_vibrations_in_r²SCAN": {"charge": "0", "stretches_with_only_that_bond's_atoms_moving_per_cm": [{"bond": "N293–H295", "length_angstrom": 1.005, "with_H": {"harmonic": 3621, "anharmonic_fundamental": 3475}, "with_D": {"harmonic": 2646, "anharmonic_fundamental": 2567}}]}, "run_times": ["r²SCAN relaxation in our DFT code, 5 runs (291 to 292 atoms): 58 to 180 s each on 16 vCPUs (AMD EPYC).", "search of the defect's forms with the learned potential PET-MAD, 3 runs (291 to 294 atoms): 424 to 841 s each on 16 vCPUs (AMD EPYC).", "r²SCAN single point with a search for lower states in our DFT code, 4 runs (291 to 292 atoms): 119 to 241 s each on 16 vCPUs (AMD EPYC).", "r²SCAN rough single points on the proposed forms in our DFT code, 5 runs (291 to 294 atoms): 45 to 221 s each on 16 vCPUs (AMD EPYC, AMD EPYC 9755, Intel Xeon 6975P-C, Intel Xeon Platinum 8259CL).", "HSE06 relaxation in our DFT code (292 atoms): 342 s on 16 vCPUs (AMD EPYC).", "HSE06 single point with a search for lower states in our DFT code, 4 runs (291 to 292 atoms): 37 to 47 s each on one H200.", "HSE06 relaxation in our DFT code, 3 runs (291 atoms): 20 to 26 s each on one H200.", "HISS single point with a search for lower states in our DFT code, 4 runs (291 to 292 atoms): 54 to 76 s each on one H200.", "TASK single point with a search for lower states in our DFT code, 4 runs (291 to 292 atoms): 134 to 199 s each on 16 vCPUs (AMD EPYC).", "r²SCAN relaxation in our DFT code, 6 runs (294 atoms): 12 to 22 s each on one H100.", "relaxations with a learned potential, and not DFT, 2 runs (294 atoms): 12 to 20 s each on one shared H100.", "r²SCAN single point with a search for lower states in our DFT code (294 atoms): 12 s on one H100.", "HSE06 relaxation in our DFT code (294 atoms): 27 s on one H100.", "HSE06 single point with a search for lower states in our DFT code (294 atoms): 36 s on one H100.", "HISS single point with a search for lower states in our DFT code (294 atoms): 55 s on one H100.", "r²SCAN displacements of hydrogen in our DFT code (294 atoms): 396 s on 16 vCPUs (Intel Xeon 6975P-C)."]}